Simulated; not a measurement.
{"formula": "VMoGe4", "space_group": "C2/m", "property": "magnetic ground state among collinear orders", "method": {"name": "r²SCAN", "program": "dft", "known_error": "On metals of V to Ni other than oxides and halides in our tests, it told rightly whether a magnet has a net moment or is an antiferromagnet in 82 of 96, made strong magnets' net moments 14% too large on average, and gave moments to 13 of 22 that have no magnetic order. Its competing phases and elements may have used any of our builds. Put on one zero, their energies agreed within 0.13 meV per atom in nine of ten, but about one magnetic run in fifty ended in another state."}, "notes": ["The moments are spins alone, and a site's is that within a sphere whose radius is about 0.4 of its atom's shortest bond.", "Plain r²SCAN's moments in the antiferromagnetic metals that we tested were about right where the measured ones are large, but 1 to 2 μB too high where those are about 2 μB or less. Plain r²SCAN also gives moments, small or large, to many metals that have no magnetic order."], "caution": "Some of these results are doubtful; see the notes after them.", "values": {"magnetic_order": "antiferromagnetic", "kind_of_order_is_decided_in_this_method": true, "net_moment_μB_per_formula_unit": 0.0, "site_moments_μB": {"V": [0.73, -0.73]}, "list_of_orders": [{"order": "the ground state's order (spins opposed in none of the V–V pairs at 4.72 Å and half at 6.59 Å)", "energy_meV_per_magnetic_atom": -3.0}, {"order": "parallel spins", "energy_meV_per_magnetic_atom": 0}, {"order": "spins opposed in half of the V–V pairs at 4.72 Å and none at 6.59 Å (0.6 μB on V)", "energy_meV_per_magnetic_atom": 9.5}, {"order": "no moments", "energy_meV_per_magnetic_atom": 10.9}]}, "structure": {"cell": {"a": 8.832, "b": 3.304, "c": 6.566, "beta": 111.83}, "sites": [["V", "2a", 0, 0, 0], ["Mo", "2c", 0, 0, 0.5], ["Ge", "4i", 0.3389, 0, 0.1665], ["Ge", "4i", 0.3387, 0, 0.6725]], "relaxed_in": "r²SCAN", "starting_structure": "a calculated one from the Alexandria database"}, "ground_state": {"method": "r²SCAN", "program": "dft", "energy_above_hull_meV_per_atom": 92}, "notes_on_the_results": {"notes": ["By their coarse meshes of k-points, the list's energies can be several meV off.", "Spins are parallel out to 4.71 Å, and opposed in all of the V–V pairs at 6.57 Å and in 2/3 at 6.61 Å. The spins form alternating (001) layers, 6.1 Å apart.", "This is the lowest state found from nine collinear starts. The list's distances and energies, per V, are from rougher runs with fewer k-points, on the structure relaxed from parallel spins. With the two compared states relaxed and with the full k-points, this state lies 5.4 meV per V below parallel spins. The list leaves out further states, from +15.2 up."]}}